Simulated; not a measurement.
{"formula": "Tm2S3", "space_group": "Ia-3", "property": "the band gap in LAK, TASK, mTASK or HLE17, semilocal stand-ins for a hybrid", "method": {"name": "a meta-GGA made for gaps, starting from the crystal as relaxed in r²SCAN", "program": "VASP 6.6.1", "settings": {"functional": "mTASK"}, "run_in": "mTASK", "in_general": "Each meta-GGA is self-consistent on the ground state's structure and magnetic order, without spin–orbit coupling. Against measured gaps, our mean signed errors for s–p semiconductors and for insulators over 4.5 eV were: TASK +0.1 and −0.5 eV, mTASK +0.4 and +0.5, LAK −0.2 and −2.4, HLE17 −0.3 and −1.7, and r²SCAN −0.6 and −2.5. All were low for oxides with empty d shells, and TASK averaged −0.7 in oxides and fluorides. VASP gives the levels, and our own scripts find the band edges. Any check in GPAW calls Libxc through a wrapper of our own for LAK and HLE17, and makes some of its PAW files afresh.", "caveats": ["Our PAW files hold the 4f electrons of Tm in the core, as those of a trivalent ion, so its 4f moments and levels are left out unless a method treats that shell by name."]}, "structure": {"cell": {"a": 12.488}, "sites": [["Tm", "8a", 0, 0, 0], ["Tm", "24d", 0.2981, 0, 0.25], ["S", "48e", 0.0892, 0.1434, 0.6335]], "relaxed_in": "r²SCAN", "starting_structure": "a measured one from the Crystallography Open Database"}, "values": {"band_gap_in_mTASK_in_eV": 3.73, "excess_of_the_least_direct_gap_over_the_band_gap_in_mTASK_in_eV": 0}, "notes_on_the_results": {"notes": ["Band gap in mTASK, by VASP, on the structure that r²SCAN gave: 3.73 eV, direct, at Γ.", "Band gap in r²SCAN itself, by our DFT code in the ground state: 2.64 eV, direct, at Γ."]}, "run_times": {"this_calculation": ["VASP, mTASK ground state and band-edge search (40 atoms, 3×3×3 k-mesh): 25 min on 16 vCPUs (AMD EPYC)."]}}